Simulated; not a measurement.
{"material": "Ca₂In on ZnO(10-10)", "family": "contacts to zinc oxide and gallium oxide", "design": {"semiconductor": "ZnO", "face": "(10-10)", "contact": "Ca2In"}, "name": "Ca₂In on ZnO(10-10)", "semiconductor": "ZnO", "semiconductor_face": "(10-10)", "contact": "Ca2In", "contact_structure": "relaxed from COD 7222694", "contact_space_group": "Pnma", "spin": "none, so any magnetic order is left out", "terminating_element": null, "segregated_element": null, "method": "Periodic cells of alternating semiconductor and contact, each with two interfaces and its own orientation of the contact, which takes the strain. The learned potential PET-MAD chose each cell's endings and arrangement. Our DFT code then relaxed all but the semiconductor's middle in r²SCAN (PAW, 480 eV). A barrier joins r²SCAN's Fermi level to the bulk's HSE06 band edges through the electrostatic potential in that middle, with spin–orbit coupling in the valence edge. It and the interface energy are means of the cell's two interfaces. The interface energy is against the bulk semiconductor and the strained contact, whose strain energy is the learned potential's, at the chemical potentials given, which are in the middle of any range that is left free, and against the pure element for any added atoms. That with no reservoir has each cell at the potentials that favour it least, of those that the two crystals allow. A relaxation has settled once its forces are under 0.12 eV/Å and the next step promises under 0.03 eV, or once they are under 0.35 eV/Å and two steps have gained under 0.03 eV.", "check_against_measurements": {"summary": "This method failed its comparison with measurements on such contacts. Against published electron barriers of 28 contacts on ZnO and β-Ga₂O₃, it was 0.57 eV off (root mean square), and 0.28 eV too low on average. The difference between two contacts was 0.75 eV off, which is worse than the 0.25 eV of predicting none, as it makes barriers vary with the metal far more than measured ones do. Compounds and interface energies are unchecked. That comparison came before the search was made to favour stoichiometric faces, and a rerun of most of its cases was still worse than predicting none. The calculated gaps of ZnO and β-Ga₂O₃ are only 2.50 and 4.19 eV, against a measured 3.35 (as quoted in Allen's thesis, University of Canterbury, 2008) and 4.88 (as quoted by Mock et al., Physical Review B 96, 245205, 2017), so hole barriers are probably too low. So these values are this method's, and aren't known to be a real contact's.", "properties": {}}, "notes": ["every interface is clean and at 0 K; the search lets the outer 3 to 4 Å of each crystal mix, which for a reactive metal can take up most or all of the contact, as that may be only 11 Å thick", "the search is short and can miss the lowest arrangement, and the barriers have no image lowering or band bending", "the k-mesh is shifted to leave out the zone's centre, so states at a band's very edge aren't sampled; a negative barrier means that the Fermi level lies in the band, and its size is rough", "VASP supplied the band edges' small steps from the k-mesh to the true extrema, and the spin–orbit shift", "in choosing the cells, any more or less O than a stoichiometric face has was priced at whichever end of the semiconductor's range of chemical potentials favours it least"], "caution": "Some of these results are doubtful; see the notes after them.", "electron_barrier_eV": -0.03, "hole_barrier_eV": 2.53, "hse06_band_gap_eV": 2.5, "interface_energy_J_per_m2": -3.71, "interface_energy_with_no_reservoir_J_per_m2": -1.68, "values_are": "means over the cells", "cells_without_a_result": 0, "barrier_standard_error_eV": 0.27, "barrier_standard_error_is": "from the 0.27 eV by which such a contact's cells usually scatter", "chemical_potentials_against_the_elements_eV": {"Zn": -1.64, "O": -1.64, "Ca": -0.35, "In": -0.7}, "cells": [{"contact_face": "(100)", "contact_strains_percent": [-2.0, -2.7], "area_angstrom2": 50.8, "formula": "Ca16In6O51Zn44", "electron_barrier_eV": -0.03, "hole_barrier_eV": 2.53, "interface_energy_J_per_m2": -3.71, "k_mesh": [6, 4, 1], "largest_force_eV_per_angstrom": 0.065, "relaxation_settled": true, "thickest_mixed_layer_angstrom": 3.0, "contact_atoms": 22, "contact_atoms_over_3.6_angstrom_from_the_semiconductors": 7, "structure_from_the_learned_potential": {"lattice_angstrom": [[0.0, 5.226, 0.0], [-9.716, 0.0, 0.0], [4.604, 0.151, 34.512]], "species": ["In", "In", "O", "Ca", "Ca", "Ca", "Zn", "O", "O", "Ca", "O", "Zn", "O", "O", "O", "Zn", "Zn", "O", "Zn", "O", "Zn", "Zn", "O", "O", "O", "O", "Zn", "Zn", "Zn", "Zn", "O", "Zn", "O", "Zn", "O", "Zn", "O", "Zn", "O", "Zn", "O", "Zn", "O", "Zn", "O", "Zn", "O", "Zn", "O", "Zn", "O", "Zn", "O", "Zn", "O", "Zn", "O", "Zn", "O", "Zn", "O", "Zn", "O", "Zn", "O", "Zn", "O", "Zn", "O", "Zn", "O", "Zn", "O", "Zn", "O", "Zn", "O", "Zn", "Zn", "O", "Zn", "O", "O", "Zn", "O", "O", "Zn", "O", "Zn", "O", "Zn", "Zn", "O", "Zn", "O", "O", "Zn", "O", "Ca", "O", "Ca", "O", "Ca", "Ca", "O", "In", "Ca", "In", "Ca", "Ca", "Ca", "In", "In", "Ca", "Ca", "Ca", "Ca"], "cartesian_positions_angstrom": [[-3.219, 2.364, -13.562], [-8.344, 5.228, -13.375], [-4.756, 1.09, -12.642], [-9.724, 2.666, -12.074], [-6.364, 2.508, -12.014], [-1.562, 5.255, -10.594], [-8.113, 5.139, -10.501], [-1.495, 2.962, -10.422], [-8.103, 3.078, -10.412], [-4.875, 5.288, -10.588], [-4.98, 3.036, -10.321], [-3.238, 2.595, -9.446], [-9.588, 0.548, -9.342], [-6.637, 0.59, -9.38], [-3.199, 0.615, -9.334], [-9.654, 2.519, -9.206], [-6.554, 2.56, -9.183], [-3.232, 3.226, -7.557], [-9.703, 5.206, -7.453], [-9.709, 3.225, -7.432], [-6.5, 5.229, -7.485], [-3.236, 5.216, -7.486], [-6.493, 3.248, -7.408], [-4.867, 0.623, -6.569], [-1.614, 0.615, -6.55], [-8.098, 0.624, -6.523], [-4.82, 2.608, -6.546], [-1.656, 2.597, -6.541], [-8.102, 2.592, -6.468], [-4.86, 0.008, -4.674], [-4.854, 3.248, -4.69], [-1.619, 0.002, -4.662], [-1.622, 3.244, -4.689], [-8.096, 0.007, -4.645], [-8.098, 3.259, -4.646], [-6.478, 2.62, -3.74], [-6.478, 0.64, -3.74], [-3.239, 2.62, -3.74], [-3.239, 0.64, -3.74], [0.0, 2.62, -3.74], [0.0, 0.64, -3.74], [-3.239, 0.008, -1.87], [-3.239, 3.253, -1.87], [0.0, 0.008, -1.87], [0.0, 3.253, -1.87], [-6.478, 0.008, -1.87], [-6.478, 3.253, -1.87], [-4.858, 2.62, -0.935], [-4.858, 0.64, -0.935], [-1.619, 2.62, -0.935], [-1.619, 0.64, -0.935], [-8.097, 2.62, -0.935], [-8.097, 0.64, -0.935], [-1.619, 0.008, 0.935], [-1.619, 3.253, 0.935], [-8.097, 0.008, 0.935], [-8.097, 3.253, 0.935], [-4.858, 0.008, 0.935], [-4.858, 3.253, 0.935], [-3.239, 2.62, 1.87], [-3.239, 0.64, 1.87], [0.0, 2.62, 1.87], [0.0, 0.64, 1.87], [-6.478, 2.62, 1.87], [-6.478, 0.64, 1.87], [0.0, 0.008, 3.74], [0.0, 3.253, 3.74], [-6.478, 0.008, 3.74], [-6.478, 3.253, 3.74], [-3.239, 0.008, 3.74], [-3.239, 3.253, 3.74], [-1.619, 2.627, 4.691], [-1.618, 0.634, 4.712], [-8.108, 2.614, 4.641], [-8.102, 0.639, 4.656], [-4.849, 2.612, 4.636], [-4.851, 0.636, 4.677], [-8.15, 5.206, 6.491], [-4.78, 5.234, 6.538], [-4.8, 3.257, 6.498], [-1.624, 5.224, 6.573], [-8.179, 3.233, 6.514], [-1.622, 3.238, 6.586], [-6.482, 2.618, 7.269], [-6.493, 0.648, 7.331], [-9.703, 0.608, 7.55], [-3.242, 2.627, 7.527], [-3.205, 0.634, 7.586], [-0.023, 2.606, 7.561], [-6.468, 3.266, 9.08], [-6.467, 5.2, 9.114], [-9.717, 5.125, 9.345], [-3.359, 3.268, 9.406], [-3.194, 5.252, 9.483], [-0.073, 3.156, 9.456], [-4.933, 0.644, 10.192], [-4.99, 2.624, 10.205], [-8.034, 0.258, 10.563], [-7.922, 2.644, 10.557], [-1.489, 0.376, 10.602], [-1.794, 2.68, 10.785], [-6.016, 3.023, 11.871], [-6.135, 0.037, 11.963], [-9.598, 0.132, 12.306], [-7.576, 0.929, 13.594], [-3.077, 5.346, 13.622], [-5.722, 2.472, 13.92], [-8.994, 2.633, 14.162], [-2.189, 2.771, 15.132], [-7.687, 5.29, 15.605], [-4.277, 5.337, 16.642], [-1.109, 5.449, 16.689], [-5.996, 2.719, 17.188], [-9.127, 2.766, 17.654], [-3.304, 2.753, 19.015], [-6.562, 5.18, 19.53], [-0.686, 5.385, 20.099]]}, "structure_relaxed_in_r2scan": {"lattice_angstrom": [[0.0, 5.226, 0.0], [-9.716, 0.0, 0.0], [4.639, 0.131, 34.493]], "species": ["In", "In", "O", "Ca", "Ca", "Ca", "Zn", "O", "O", "Ca", "O", "Zn", "O", "O", "O", "Zn", "Zn", "O", "Zn", "O", "Zn", "Zn", "O", "O", "O", "O", "Zn", "Zn", "Zn", "Zn", "O", "Zn", "O", "Zn", "O", "Zn", "O", "Zn", "O", "Zn", "O", "Zn", "O", "Zn", "O", "Zn", "O", "Zn", "O", "Zn", "O", "Zn", "O", "Zn", "O", "Zn", "O", "Zn", "O", "Zn", "O", "Zn", "O", "Zn", "O", "Zn", "O", "Zn", "O", "Zn", "O", "Zn", "O", "Zn", "O", "Zn", "O", "Zn", "Zn", "O", "Zn", "O", "O", "Zn", "O", "O", "Zn", "O", "Zn", "O", "Zn", "Zn", "O", "Zn", "O", "O", "Zn", "O", "Ca", "O", "Ca", "O", "Ca", "Ca", "O", "In", "Ca", "In", "Ca", "Ca", "Ca", "In", "In", "Ca", "Ca", "Ca", "Ca"], "cartesian_positions_angstrom": [[-3.255, 2.472, -13.61], [-8.345, 5.262, -13.368], [-4.727, 1.1, -12.643], [-9.741, 2.677, -12.088], [-6.354, 2.534, -12.041], [-1.554, 5.24, -10.573], [-8.104, 5.154, -10.526], [-1.485, 2.955, -10.398], [-8.105, 3.093, -10.411], [-4.884, 5.298, -10.598], [-4.98, 3.047, -10.314], [-3.241, 2.591, -9.457], [-9.582, 0.55, -9.334], [-6.632, 0.602, -9.372], [-3.203, 0.617, -9.332], [-9.636, 2.52, -9.212], [-6.56, 2.573, -9.198], [-3.232, 3.228, -7.552], [-9.695, 5.207, -7.466], [-9.706, 3.224, -7.425], [-6.502, 5.234, -7.503], [-3.237, 5.217, -7.498], [-6.495, 3.252, -7.405], [-4.867, 0.626, -6.566], [-1.612, 0.616, -6.548], [-8.095, 0.626, -6.515], [-4.823, 2.61, -6.556], [-1.654, 2.597, -6.55], [-8.099, 2.593, -6.472], [-4.86, 0.008, -4.686], [-4.854, 3.249, -4.685], [-1.619, 0.002, -4.674], [-1.622, 3.244, -4.684], [-8.096, 0.006, -4.653], [-8.098, 3.258, -4.638], [-6.478, 2.62, -3.74], [-6.478, 0.64, -3.74], [-3.239, 2.62, -3.74], [-3.239, 0.64, -3.74], [0.0, 2.62, -3.74], [0.0, 0.64, -3.74], [-3.239, 0.008, -1.87], [-3.239, 3.253, -1.87], [0.0, 0.008, -1.87], [0.0, 3.253, -1.87], [-6.478, 0.008, -1.87], [-6.478, 3.253, -1.87], [-4.858, 2.62, -0.935], [-4.858, 0.64, -0.935], [-1.619, 2.62, -0.935], [-1.619, 0.64, -0.935], [-8.097, 2.62, -0.935], [-8.097, 0.64, -0.935], [-1.619, 0.008, 0.935], [-1.619, 3.253, 0.935], [-8.097, 0.008, 0.935], [-8.097, 3.253, 0.935], [-4.858, 0.008, 0.935], [-4.858, 3.253, 0.935], [-3.239, 2.62, 1.87], [-3.239, 0.64, 1.87], [0.0, 2.62, 1.87], [0.0, 0.64, 1.87], [-6.478, 2.62, 1.87], [-6.478, 0.64, 1.87], [0.0, 0.008, 3.74], [0.0, 3.253, 3.74], [-6.478, 0.008, 3.74], [-6.478, 3.253, 3.74], [-3.239, 0.008, 3.74], [-3.239, 3.253, 3.74], [-1.62, 2.626, 4.705], [-1.618, 0.633, 4.708], [-8.108, 2.612, 4.647], [-8.103, 0.638, 4.65], [-4.848, 2.611, 4.646], [-4.85, 0.634, 4.675], [-8.149, 5.2, 6.495], [-4.782, 5.231, 6.55], [-4.8, 3.255, 6.497], [-1.623, 5.221, 6.584], [-8.181, 3.231, 6.509], [-1.624, 3.235, 6.589], [-6.482, 2.611, 7.279], [-6.495, 0.64, 7.33], [-9.7, 0.602, 7.546], [-3.247, 2.623, 7.547], [-3.205, 0.63, 7.583], [-0.02, 2.6, 7.575], [-6.469, 3.259, 9.078], [-6.481, 5.19, 9.125], [-9.713, 5.119, 9.357], [-3.356, 3.264, 9.412], [-3.196, 5.244, 9.504], [-0.066, 3.147, 9.453], [-4.942, 0.643, 10.169], [-4.985, 2.626, 10.22], [-8.04, 0.257, 10.559], [-7.918, 2.648, 10.575], [-1.486, 0.375, 10.579], [-1.783, 2.659, 10.786], [-6.012, 3.021, 11.865], [-6.125, 0.05, 11.97], [-9.59, 0.145, 12.356], [-7.578, 0.926, 13.575], [-3.154, 5.398, 13.673], [-5.731, 2.494, 13.922], [-9.008, 2.634, 14.215], [-2.225, 2.8, 15.067], [-7.651, 5.323, 15.616], [-4.261, 5.366, 16.69], [-1.073, 5.463, 16.463], [-6.022, 2.751, 17.201], [-9.146, 2.79, 17.617], [-3.314, 2.76, 19.063], [-6.546, 5.229, 19.516], [-0.665, 5.433, 20.07]]}}], "notes_on_the_results": {"notes": ["in cell 1 one or more of the contact's atoms have at least four O neighbours, as in their oxide, which the mixed layer's thickness can miss; the barrier is that of this reacted interface", "in cell 1 the two interfaces together hold much more O than the semiconductor's formula gives, as the search could add and remove atoms; a real contact with less O to draw on could have another barrier", "at electron barriers under 0.37 eV the Fermi level is inside r²SCAN's own conduction band, whose electrons may hold the barrier up", "in its cell the two crystals have mixed, so the interface isn't abrupt: the barrier there is that of the mixed layer found, and not of the contact's own crystal and face, and the interface energy includes the heat of that reaction, as far as this thin cell and short search let it go", "the search could add or remove atoms at the chemical potentials given, as if from a reservoir, and the interface energy includes what that gained; had the two crystals been their only source, with pure elements left over, the same cells would give −1.68 J/m², or less if those elements reacted in turn"]}, "run_times": ["structure search with the learned potential PET-MAD (117 atoms): 597 s on 16 vCPUs (AMD EPYC).", "r²SCAN relaxation in our DFT code (117 atoms): 94 s on 16 vCPUs (AMD EPYC).", "r²SCAN single point in our DFT code (117 atoms): 670 s on 16 vCPUs (Intel Xeon)."]}